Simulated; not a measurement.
{"formula": "CaIrBi2", "space_group": "P4/nmm", "property": "optical response and colour of a metal", "method": {"name": "r²SCAN+rVV10", "program": "dft", "known_error": "In our tests on 21 metals, its reflectance near 633 nm missed the measured one by 4 percentage points in the median, but by 19 to 28 in copper, TiN and AuAl₂, and in an earlier test by 38 in VN."}, "notes": ["The spectrum is that of independent particles, without local fields or spin–orbit coupling. The free electrons' damping isn't calculated, but taken as 0.1 eV. The transitions between bands are smeared by 0.1 eV, and their lifetimes, which would smooth peaks and dips, are left out.", "A reflectance is a flat surface's at normal incidence, and the colour is that of its mirror reflection in daylight. They and ε are means over polarisations. The film is free-standing and has that mean ε, and the sunlight is AM1.5G. The sphere is far smaller than the wavelength, and a value for a range is a mean over photon energy. The dip is the lowest clear local minimum from 390 to 750 nm, and its place is only rough.", "The lowest plasmon is taken as the first energy at which ε₁ rises through zero with an ε₂ under 2, or under 5 if that zero is sharp. The strongest peak of energy loss can lie far higher. Over 8 eV ε₁ often grazes zero, so the plasmon can be many eV wide, and another zero could have counted. Its energy hasn't been tested against measurement."], "values": {"unscreened_plasma_energy_of_free_electrons_eV": 5.31, "least_unscreened_plasma_energy_over_polarisations_eV": 2.33, "polarisation_of_plasmon_and_onset": "across c", "lowest_plasmon_eV": 14.13, "interband_onset_eV": null, "reflectance_percent": {"450 nm": 45, "550 nm": 64, "633 nm": 56, "650 nm": 54}, "permittivity_at_633_nm": {"ε1": -3.6, "ε2": 19}, "dip_in_reflectance": {"wavelength_nm": 430, "reflectance_percent": 41}, "interband_ε2": {"0.5 eV": 50, "0.75 eV": 35, "1 eV": 32, "1.25 eV": 23, "1.5 eV": 17, "2 eV": 19, "3 eV": 9.3, "5 eV": 8.6}, "plasmonic_quality_−ε1/ε2_at_633_nm": 0.2, "colour_CIELAB": {"L*": 82, "a*": -8, "b*": 13, "C*": 16}, "sunlight_absorbed_by_an_opaque_piece_percent": 35, "daylight_through_a_10_nm_film_percent": 29, "width_of_hyperbolic_range_eV": 0.0, "absorption_of_a_small_sphere_in_water_um2_per_um3": {"400 to 700 nm": 22, "700 to 1350 nm": 5.4}, "mean_interband_ε2_from_800_to_2500_nm": 30}, "structure": {"origin_choice": 2, "cell": {"a": 4.496, "c": 9.801}, "sites": [["Ca", "2c", 0.25, 0.25, 0.2359], ["Ir", "2a", 0.75, 0.25, 0], ["Bi", "2b", 0.75, 0.25, 0.5], ["Bi", "2c", 0.25, 0.25, 0.8373]], "relaxed_in": "r²SCAN+rVV10", "starting_structure": "a calculated one from the Alexandria database"}, "ground_state": {"method": "r²SCAN+rVV10", "program": "dft", "energy_above_hull_meV_per_atom": 92, "magnetic_order": "none"}, "notes_on_the_results": {"notes": ["The free electrons' plasma energy is 5.31 eV (6.3 across c and 2.3 along c). The plasmon is given for light polarised across c, where the crystal conducts best. With the transitions between bands, the lowest plasmon lies at 14.13 eV, where that polarisation's ε₁ rises through zero and ε₂, with the free electrons' part, is 0.91.", "Up to 8 eV, the mean ε₂ of the transitions between bands has local peaks of 19 at 2.0 eV and 9.4 at 3.1 eV. For light polarised across c, the ε₂ of the transitions between bands is already over 1 at 0.3 eV, the lowest energy that is looked at, so no onset is given. A clear window, in which it stays under 1 just above the plasmon, is looked for only where the plasmon lies under 5 eV.", "At 633 nm, by axis, ε is −7.2 + 21i across c and 3.5 + 13i along c. Depending on the polarisation, it reflects 62% across c and 43% along c, a contrast of 19 points.", "Between 0.5 and 5 eV, a small sphere of it in water absorbs with its most prominent peak at 2.76 eV, where its cross-section for each volume is 35 μm² per μm³ and ε is −3.9 + 7.6i for the polarisation that absorbs most. By 5 eV that cross-section has risen further, to 63. The sphere's plasmon needs ε₁ near −3.5 and a small ε₂.", "From 2.59 eV to 4.97 eV, ε₁ is negative for one polarisation and positive for another, and that is the widest of several such stretches. But to count as hyperbolic it has to be larger in size than ε₂ in both, and no such range is 0.05 eV wide. Within that stretch it comes nearest at 3.52 eV, where ε is −4.5 + 7.8i across c and 5.1 + 7.9i along c."]}, "run_times": {"this_property": ["r²SCAN+rVV10 single point with independent-particle optics (8 atoms, 294 k-points, 147-point k-mesh for the optics, 134 bands, k·p interpolation between the k-points): 2.7 min on 4 vCPUs (Intel Xeon)."]}}